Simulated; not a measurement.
{"formula": "Pb3ZrTi2O9", "space_group": "Cm", "property": "surface energy and band edges", "of": {"face": "(1 1 1)", "terminations": ["half a plane of O, with Ti at 1.14 Å beneath it as cut", "O, with Pb at 0.43 Å, half a plane of O at 0.73 Å and Zr at 0.93 Å beneath it as cut"]}, "method": {"name": "r²SCAN on a slab", "program": "dft"}, "notes": ["The cut isn't flat, but goes round some atoms.", "The cut breaks 16.2 Pb–O (2.46 to 2.88 Å), 4.1 Ti–O (1.93 to 2.05 Å) and 4.1 Zr–O (2.09 to 2.44 Å) bonds per nm², besides 2.0 Pb–O (2.95 Å) contacts, for the two new faces together.", "The slab's two sides differ, so its energy and stress are their means, and any pair of numbers is in the order of the terminations.", "The slab is bare and stoichiometric. A learned potential (PET-OMat) chose its cut.", "The values leave out spin–orbit coupling.", "The remaining notes are on the crystal's structure and ground state.", "The gap in r²SCAN is typically 20 to 30% too narrow, by our tests."], "caution": "Some of these results are doubtful; see the notes after them.", "values": {"mean_surface_energy_J_per_m2": null, "ionisation_energy_eV": null, "electron_affinity_eV": null}, "structure": {"cell": {"a": 10.277, "b": 5.603, "c": 7.035, "beta": 85.87}, "sites": [["Pb", "2a", 0, 0, 0], ["Pb", "2a", 0.3346, 0, 0.3257], ["Pb", "2a", 0.6577, 0, 0.6918], ["Zr", "2a", 0.976, 0, 0.4957], ["Ti", "2a", 0.3055, 0, 0.8242], ["Ti", "2a", 0.6511, 0, 0.1651], ["O", "2a", 0.1192, 0, 0.6615], ["O", "2a", 0.4409, 0, -0.0332], ["O", "2a", 0.7878, 0, 0.3039], ["O", "4b", 0.0345, 0.2623, 0.297], ["O", "4b", 0.1962, 0.2527, -0.0254], ["O", "4b", 0.358, 0.2449, 0.6414]], "relaxed_in": "r²SCAN", "starting_structure": "a calculated one from the Materials Project", "slab": {"atoms": 75, "thickness_A": 20.5, "surface_cell": {"a": 5.85, "b": 8.86, "gamma": 107.9}}}, "ground_state": {"method": "r²SCAN", "program": "dft", "energy_above_hull_meV_per_atom": 20, "magnetic_order": "none"}, "notes_on_the_results": {"notes": ["As cut, the slab has an electric field inside, from a polar cut or from charge that passes between its sides, and it wasn't relaxed. Another termination of this face needn't have one. Such a field tilts a slab's levels, and makes its energy depend on its thickness. So its figures are unreliable, and none is given as a value."], "on_the_method": {"known_error": "None applies, since it gives no value."}}, "run_times": {"this_property": ["The learned potential PET-OMat, first guess at the structure, which DFT may not use (15 atoms): 10 s on 4 vCPUs (Intel Xeon).", "The learned potential PET-OMat, screening and relaxations of candidate slabs, 6 runs (at most 128 atoms): from 49 s (1 face) to 21 min (13 faces) on 16 vCPUs, summing to 37 min.", "r²SCAN single point, 25 runs: from 14 s (30 atoms, 36 k-points) to 13 min (150 atoms, 35 k-points, cell with vacuum) on 16 vCPUs, summing to 68 min.", "r²SCAN single point, 4 runs (15 atoms): from 19 s (72 k-points) to 25 s (84 k-points) on 4 vCPUs (AMD EPYC), summing to 84 s.", "r²SCAN single point (180 atoms, 30 k-points, cell with vacuum): 11 min on 32 vCPUs (Intel Xeon).", "r²SCAN single point with band energies, 2 runs (15 atoms, bands at 1 k-point): 11 s (36 k-points) and 15 s (48 k-points) on 4 vCPUs (AMD EPYC).", "HSE06 single point with band energies (15 atoms, 48 k-points, bands at 4 k-points): 28 s on 16 vCPUs (AMD EPYC).", "Together these used 35 vCPU-hours.", "These runs were for 9 cuts of its faces together."]}}